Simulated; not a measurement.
{"material": "amorphous Ti₀.₆Ga₀.₄O₁.₃₁N₀.₃₃ on GaN", "family": "amorphous insulators on GaN and silicon carbide", "design": {"channel": "GaN", "host": "Ti", "guest": "Ga", "share": 0.4, "nitrogen": 0.2}, "what": "one periodic stack of amorphous Ti₀.₆Ga₀.₄O₁.₃₁N₀.₃₃ and GaN(0001), with two interfaces", "formula": "Ga138Ti27H18N136O66", "method": "Quenched from the melt with the learned potential PET-MAD, and partly relaxed in r²SCAN with the channel's inner planes held. The barriers use this stack's line-up, HSE06 edges for the channel, and dielectric-dependent PBE0 edges for the vibrating glass. The channel is two mirrored halves, whose backs are capped with hydrogen and face each other across a gap.", "check_against_measurements": {"summary": "Barriers for holes were compared with 18 photoemission values from three groups, mostly of simple oxides on GaN. A change of insulator within one group's values was 0.63 eV off, against 1.03 eV for predicting no change, but among the metal oxides alone it was hardly better than predicting no change. Barriers for electrons failed the same check (1.6 eV off, no better than no change), and oxynitrides, the interface's own dipole and the other properties are unchecked.", "properties": {"barrier for holes": {"bar": "missed, with an error in a change of 0.63 eV, where 0.5 was allowed and predicting no change gives 1.03", "least_change_taken_as_resolved": "0.65 eV"}}, "failed": {"barrier for electrons": "an error in a change of 1.63 eV, against a bar of 0.50 and 1.60 for predicting no change"}}, "known_limit": "Against 12 measured cases on GaN and SiC, ten of this method's conduction edges were within about 0.8 eV, as often high as low. MgO's was about 3 eV too low, and that of an oxide of Al and Ti 1.5 eV too high. So a change in the barrier for electrons between insulators was no better than predicting none.", "caveats": ["By our own rule, a cell is partly crystallised if its cations' strongest Bragg peak is over half a perfect crystal's. Glassy ones have 0.15 to 0.4 of it, and some lie between.", "The hybrid's gaps of these glasses can miss those of real films by about 2 eV either way. Silica's is 9.9 eV against a measured 8.9 (Afanas'ev and Stesmans, 2000), and MgO's barriers on GaN are 2.3 eV for holes and 0.1 for electrons, against a measured 1.2 and 2.8 (Supardan and colleagues, 2019)."], "against_photoemission": "This very pair wasn't compared. In the check's TiO₂ on GaN, the insulator's conduction edge over the channel's valence edge is 0.53 eV above one group's measured value, and the barrier for holes is 0.34 eV above one group's measured value. Nitrogen moves the valence edge, and this design may miss by another amount.", "quench_ps": 13.8, "partly_crystallised": false, "strongest_bragg_peak_of_the_cations": 0.243, "barriers_ev": {"electrons": 0.67, "holes": 0.221}, "r2scan_gap_at_one_k_point_ev": 2.0, "largest_force_left_ev_angstrom": 0.087, "structure_from_learned_potential": {"lattice_angstrom": [[9.567, 5.524, 0.0], [-9.567, 5.524, 0.0], [0.0, 0.0, 46.071]], "sites_fractional": [["Ga", 0.0022, 0.5057, 0.6068], ["Ga", 0.1646, 0.8402, 0.6088], ["Ga", 0.9982, 0.0055, 0.6118], ["Ga", 0.1659, 0.3392, 0.6091], ["Ga", 0.3378, 0.6706, 0.6068], ["Ga", 0.3336, 0.1717, 0.6101], ["Ga", 0.5066, 0.5078, 0.6089], ["Ga", 0.6655, 0.8421, 0.6084], ["Ga", 0.4928, 0.0011, 0.6073], ["Ga", 0.6711, 0.3415, 0.6074], ["Ga", 0.8373, 0.6757, 0.6101], ["Ga", 0.8316, 0.1705, 0.6084], ["N", 0.1704, 0.6745, 0.5954], ["N", 0.3295, 0.0058, 0.5947], ["N", 0.1643, 0.1703, 0.5964], ["N", 0.3365, 0.502, 0.5945], ["N", 0.4985, 0.8382, 0.5935], ["N", 0.5022, 0.3388, 0.5952], ["N", 0.6694, 0.675, 0.5955], ["N", 0.8345, 0.0057, 0.5956], ["N", 0.6635, 0.1694, 0.5951], ["N", 0.838, 0.5098, 0.5941], ["N", 0.9996, 0.8415, 0.5953], ["N", 0.9994, 0.3357, 0.5946], ["Ga", 0.1674, 0.6682, 0.5525], ["Ga", 0.3325, 0.0009, 0.5525], ["Ga", 0.1659, 0.1664, 0.5535], ["Ga", 0.3339, 0.4995, 0.5524], ["Ga", 0.5001, 0.8339, 0.5518], ["Ga", 0.4998, 0.3338, 0.5528], ["Ga", 0.6672, 0.6675, 0.5529], ["Ga", 0.8343, 0.0006, 0.553], ["Ga", 0.6664, 0.167, 0.5525], ["Ga", 0.834, 0.5018, 0.5522], ["Ga", 0.9995, 0.8346, 0.5531], ["Ga", 0.0002, 0.3331, 0.5523], ["N", 0.0, 0.5, 0.5387], ["N", 0.1667, 0.8333, 0.5387], ["N", 0.0, 0.0, 0.5387], ["N", 0.1667, 0.3333, 0.5387], ["N", 0.3333, 0.6667, 0.5387], ["N", 0.3333, 0.1667, 0.5387], ["N", 0.5, 0.5, 0.5387], ["N", 0.6667, 0.8333, 0.5387], ["N", 0.5, 0.0, 0.5387], ["N", 0.6667, 0.3333, 0.5387], ["N", 0.8333, 0.6667, 0.5387], ["N", 0.8333, 0.1667, 0.5387], ["Ga", 0.0, 0.5, 0.4963], ["Ga", 0.1667, 0.8333, 0.4963], ["Ga", 0.0, 0.0, 0.4963], ["Ga", 0.1667, 0.3333, 0.4963], ["Ga", 0.3333, 0.6667, 0.4963], ["Ga", 0.3333, 0.1667, 0.4963], ["Ga", 0.5, 0.5, 0.4963], ["Ga", 0.6667, 0.8333, 0.4963], ["Ga", 0.5, 0.0, 0.4963], ["Ga", 0.6667, 0.3333, 0.4963], ["Ga", 0.8333, 0.6667, 0.4963], ["Ga", 0.8333, 0.1667, 0.4963], ["N", 0.1667, 0.6667, 0.4824], ["N", 0.3333, 1.0, 0.4824], ["N", 0.1667, 0.1667, 0.4824], ["N", 0.3333, 0.5, 0.4824], ["N", 0.5, 0.8333, 0.4824], ["N", 0.5, 0.3333, 0.4824], ["N", 0.6667, 0.6667, 0.4824], ["N", 0.8333, 1.0, 0.4824], ["N", 0.6667, 0.1667, 0.4824], ["N", 0.8333, 0.5, 0.4824], ["N", 0.0, 0.8333, 0.4824], ["N", 1.0, 0.3333, 0.4824], ["Ga", 0.1667, 0.6667, 0.4399], ["Ga", 0.3333, 1.0, 0.4399], ["Ga", 0.1667, 0.1667, 0.4399], ["Ga", 0.3333, 0.5, 0.4399], ["Ga", 0.5, 0.8333, 0.4399], ["Ga", 0.5, 0.3333, 0.4399], ["Ga", 0.6667, 0.6667, 0.4399], ["Ga", 0.8333, 1.0, 0.4399], ["Ga", 0.6667, 0.1667, 0.4399], ["Ga", 0.8333, 0.5, 0.4399], ["Ga", 0.0, 0.8333, 0.4399], ["Ga", 1.0, 0.3333, 0.4399], ["N", 0.0, 0.5, 0.426], ["N", 0.1667, 0.8333, 0.426], ["N", 0.0, 0.0, 0.426], ["N", 0.1667, 0.3333, 0.426], ["N", 0.3333, 0.6667, 0.426], ["N", 0.3333, 0.1667, 0.426], ["N", 0.5, 0.5, 0.426], ["N", 0.6667, 0.8333, 0.426], ["N", 0.5, 0.0, 0.426], ["N", 0.6667, 0.3333, 0.426], ["N", 0.8333, 0.6667, 0.426], ["N", 0.8333, 0.1667, 0.426], ["Ga", 0.0, 0.5, 0.3835], ["Ga", 0.1667, 0.8333, 0.3835], ["Ga", 0.0, 0.0, 0.3835], ["Ga", 0.1667, 0.3333, 0.3835], ["Ga", 0.3333, 0.6667, 0.3835], ["Ga", 0.3333, 0.1667, 0.3835], ["Ga", 0.5, 0.5, 0.3835], ["Ga", 0.6667, 0.8333, 0.3835], ["Ga", 0.5, 0.0, 0.3835], ["Ga", 0.6667, 0.3333, 0.3835], ["Ga", 0.8333, 0.6667, 0.3835], ["Ga", 0.8333, 0.1667, 0.3835], ["N", 0.1667, 0.6667, 0.3696], ["N", 0.3333, 1.0, 0.3696], ["N", 0.1667, 0.1667, 0.3696], ["N", 0.3333, 0.5, 0.3696], ["N", 0.5, 0.8333, 0.3696], ["N", 0.5, 0.3333, 0.3696], ["N", 0.6667, 0.6667, 0.3696], ["N", 0.8333, 1.0, 0.3696], ["N", 0.6667, 0.1667, 0.3696], ["N", 0.8333, 0.5, 0.3696], ["N", 0.0, 0.8333, 0.3696], ["N", 1.0, 0.3333, 0.3696], ["H", 0.3333, 1.0, 0.3475], ["H", 0.1667, 0.1667, 0.3475], ["H", 0.3333, 0.5, 0.3475], ["H", 0.5, 0.8333, 0.3475], ["H", 0.6667, 0.6667, 0.3475], ["H", 0.6667, 0.1667, 0.3475], ["H", 0.8333, 0.5, 0.3475], ["H", 0.0, 0.8333, 0.3475], ["H", 1.0, 0.3333, 0.3475], ["Ga", 0.9976, 0.4976, 0.0007], ["Ga", 0.1683, 0.8285, 0.0031], ["Ga", 0.9965, 0.9997, 0.9998], ["Ga", 0.1643, 0.3329, 0.0001], ["Ga", 0.3324, 0.661, 0.0015], ["Ga", 0.3373, 0.1586, 0.9975], ["Ga", 0.4922, 0.4885, 0.999], ["Ga", 0.662, 0.8229, 0.0002], ["Ga", 0.5081, 0.9952, 0.9996], ["Ga", 0.6668, 0.3334, 0.9994], ["Ga", 0.828, 0.6612, 0.0], ["Ga", 0.8335, 0.1678, 0.0001], ["N", 0.1652, 0.6603, 0.0148], ["N", 0.3381, 0.9952, 0.0133], ["N", 0.1698, 0.1645, 0.0119], ["N", 0.3321, 0.4941, 0.0147], ["N", 0.4993, 0.8288, 0.0146], ["N", 0.4969, 0.326, 0.0137], ["N", 0.6614, 0.6568, 0.0138], ["N", 0.8276, 0.9966, 0.0134], ["N", 0.6665, 0.1663, 0.014], ["N", 0.8319, 0.4988, 0.0146], ["N", 0.9975, 0.831, 0.0128], ["N", 0.9985, 0.3321, 0.0146], ["Ga", 0.1665, 0.665, 0.057], ["Ga", 0.3352, 0.0007, 0.0562], ["Ga", 0.1681, 0.1669, 0.0554], ["Ga", 0.3336, 0.499, 0.0566], ["Ga", 0.5002, 0.8334, 0.0566], ["Ga", 0.4997, 0.3324, 0.0559], ["Ga", 0.6656, 0.665, 0.0562], ["Ga", 0.8322, 0.9998, 0.0561], ["Ga", 0.6668, 0.167, 0.0562], ["Ga", 0.8328, 0.4996, 0.0565], ["Ga", 0.9989, 0.833, 0.0562], ["Ga", 0.9999, 0.3333, 0.0566], ["N", 0.0, 0.5, 0.0703], ["N", 0.1667, 0.8333, 0.0703], ["N", 0.0, 0.0, 0.0703], ["N", 0.1667, 0.3333, 0.0703], ["N", 0.3333, 0.6667, 0.0703], ["N", 0.3333, 0.1667, 0.0703], ["N", 0.5, 0.5, 0.0703], ["N", 0.6667, 0.8333, 0.0703], ["N", 0.5, 0.0, 0.0703], ["N", 0.6667, 0.3333, 0.0703], ["N", 0.8333, 0.6667, 0.0703], ["N", 0.8333, 0.1667, 0.0703], ["Ga", 0.0, 0.5, 0.1127], ["Ga", 0.1667, 0.8333, 0.1127], ["Ga", 0.0, 0.0, 0.1127], ["Ga", 0.1667, 0.3333, 0.1127], ["Ga", 0.3333, 0.6667, 0.1127], ["Ga", 0.3333, 0.1667, 0.1127], ["Ga", 0.5, 0.5, 0.1127], ["Ga", 0.6667, 0.8333, 0.1127], ["Ga", 0.5, 0.0, 0.1127], ["Ga", 0.6667, 0.3333, 0.1127], ["Ga", 0.8333, 0.6667, 0.1127], ["Ga", 0.8333, 0.1667, 0.1127], ["N", 0.1667, 0.6667, 0.1266], ["N", 0.3333, 1.0, 0.1266], ["N", 0.1667, 0.1667, 0.1266], ["N", 0.3333, 0.5, 0.1266], ["N", 0.5, 0.8333, 0.1266], ["N", 0.5, 0.3333, 0.1266], ["N", 0.6667, 0.6667, 0.1266], ["N", 0.8333, 1.0, 0.1266], ["N", 0.6667, 0.1667, 0.1266], ["N", 0.8333, 0.5, 0.1266], ["N", 0.0, 0.8333, 0.1266], ["N", 1.0, 0.3333, 0.1266], ["Ga", 0.1667, 0.6667, 0.1691], ["Ga", 0.3333, 1.0, 0.1691], ["Ga", 0.1667, 0.1667, 0.1691], ["Ga", 0.3333, 0.5, 0.1691], ["Ga", 0.5, 0.8333, 0.1691], ["Ga", 0.5, 0.3333, 0.1691], ["Ga", 0.6667, 0.6667, 0.1691], ["Ga", 0.8333, 1.0, 0.1691], ["Ga", 0.6667, 0.1667, 0.1691], ["Ga", 0.8333, 0.5, 0.1691], ["Ga", 0.0, 0.8333, 0.1691], ["Ga", 1.0, 0.3333, 0.1691], ["N", 0.0, 0.5, 0.183], ["N", 0.1667, 0.8333, 0.183], ["N", 0.0, 0.0, 0.183], ["N", 0.1667, 0.3333, 0.183], ["N", 0.3333, 0.6667, 0.183], ["N", 0.3333, 0.1667, 0.183], ["N", 0.5, 0.5, 0.183], ["N", 0.6667, 0.8333, 0.183], ["N", 0.5, 0.0, 0.183], ["N", 0.6667, 0.3333, 0.183], ["N", 0.8333, 0.6667, 0.183], ["N", 0.8333, 0.1667, 0.183], ["Ga", 0.0, 0.5, 0.2255], ["Ga", 0.1667, 0.8333, 0.2255], ["Ga", 0.0, 0.0, 0.2255], ["Ga", 0.1667, 0.3333, 0.2255], ["Ga", 0.3333, 0.6667, 0.2255], ["Ga", 0.3333, 0.1667, 0.2255], ["Ga", 0.5, 0.5, 0.2255], ["Ga", 0.6667, 0.8333, 0.2255], ["Ga", 0.5, 0.0, 0.2255], ["Ga", 0.6667, 0.3333, 0.2255], ["Ga", 0.8333, 0.6667, 0.2255], ["Ga", 0.8333, 0.1667, 0.2255], ["N", 0.1667, 0.6667, 0.2394], ["N", 0.3333, 1.0, 0.2394], ["N", 0.1667, 0.1667, 0.2394], ["N", 0.3333, 0.5, 0.2394], ["N", 0.5, 0.8333, 0.2394], ["N", 0.5, 0.3333, 0.2394], ["N", 0.6667, 0.6667, 0.2394], ["N", 0.8333, 1.0, 0.2394], ["N", 0.6667, 0.1667, 0.2394], ["N", 0.8333, 0.5, 0.2394], ["N", 0.0, 0.8333, 0.2394], ["N", 1.0, 0.3333, 0.2394], ["H", 0.3333, 1.0, 0.2615], ["H", 0.1667, 0.1667, 0.2615], ["H", 0.3333, 0.5, 0.2615], ["H", 0.5, 0.8333, 0.2615], ["H", 0.6667, 0.6667, 0.2615], ["H", 0.6667, 0.1667, 0.2615], ["H", 0.8333, 0.5, 0.2615], ["H", 0.0, 0.8333, 0.2615], ["H", 1.0, 0.3333, 0.2615], ["O", 0.9539, 0.4316, 0.6979], ["O", 0.0055, 0.2089, 0.7064], ["O", 0.5557, 0.0072, 0.9589], ["O", 0.2196, 0.7161, 0.6858], ["O", 0.018, 0.4875, 0.6465], ["O", 0.3114, 0.4999, 0.9128], ["Ti", 0.7699, 0.661, 0.7904], ["O", 0.9315, 0.1745, 0.7815], ["O", 0.6493, 0.4652, 0.8563], ["Ga", 0.2504, 0.0252, 0.7388], ["Ga", 0.5902, 0.5897, 0.8692], ["O", 0.9578, 0.6929, 0.7061], ["Ga", 0.0231, 0.8298, 0.8476], ["O", 0.284, 0.7147, 0.8635], ["O", 0.063, 0.9016, 0.7576], ["N", 0.5434, 0.7083, 0.7056], ["Ti", 0.0022, 0.0233, 0.9236], ["O", 0.5219, 0.3153, 0.7974], ["O", 0.3298, 0.6343, 0.8074], ["O", 0.8437, 0.2127, 0.9606], ["Ga", 0.4137, 0.5821, 0.731], ["N", 0.1632, 0.2051, 0.9182], ["O", 0.612, 0.6041, 0.9095], ["Ga", 0.1342, 0.8727, 0.7923], ["N", 0.4469, 0.4604, 0.7511], ["O", 0.2189, 0.9673, 0.7009], ["N", 0.0351, 0.4487, 0.8175], ["O", 0.4435, 0.1843, 0.7367], ["N", 0.4802, 0.466, 0.9568], ["Ti", 0.1798, 0.6269, 0.8307], ["N", 0.8647, 0.124, 0.8544], ["Ti", 0.4104, 0.521, 0.8131], ["O", 0.4994, 0.7913, 0.9143], ["O", 0.3404, 0.1951, 0.6498], ["O", 0.2971, 0.927, 0.7656], ["Ti", 0.9514, 0.526, 0.8855], ["O", 0.4162, 0.7386, 0.7513], ["Ti", 0.3125, 0.9037, 0.6791], ["O", 0.4188, 0.5127, 0.8506], ["O", 0.6765, 0.2067, 0.6888], ["O", 0.6344, 0.858, 0.6472], ["Ti", 0.4137, 0.8505, 0.8875], ["O", 0.5069, 0.3277, 0.9094], ["Ga", 0.7621, 0.1678, 0.7733], ["Ga", 0.3419, 0.3516, 0.659], ["O", 0.1879, 0.3645, 0.6498], ["O", 0.9816, 0.992, 0.6529], ["N", 0.8053, 0.9966, 0.9102], ["Ga", 0.5415, 0.1558, 0.941], ["O", 0.2316, 0.4886, 0.7034], ["Ti", 0.3508, 0.8009, 0.7812], ["N", 0.1408, 0.7021, 0.7962], ["Ga", 0.8382, 0.3392, 0.6657], ["O", 0.5425, 0.2, 0.8523], ["Ti", 0.1222, 0.2431, 0.7774], ["Ti", 0.6249, 0.0282, 0.6715], ["O", 0.9116, 0.7811, 0.8124], ["Ga", 0.3501, 0.2847, 0.9346], ["Ti", 0.9087, 0.7943, 0.7365], ["Ti", 0.0073, 0.6897, 0.9424], ["O", 0.6386, 0.7873, 0.9609], ["O", 0.7111, 0.4644, 0.7034], ["Ga", 0.2458, 0.9609, 0.9361], ["O", 0.211, 0.1623, 0.7564], ["Ga", 0.6523, 0.9269, 0.9376], ["O", 0.6906, 0.7691, 0.8564], ["Ti", 0.1389, 0.364, 0.9237], ["O", 0.4607, 0.9814, 0.6471], ["Ga", 0.5685, 0.0527, 0.8333], ["Ti", 0.8147, 0.9356, 0.8696], ["Ti", 0.8812, 0.2752, 0.834], ["Ti", 0.9913, 0.8217, 0.6722], ["Ti", 0.9763, 0.5306, 0.7868], ["N", 0.6719, 0.3436, 0.9579], ["O", 0.8046, 0.5014, 0.8042], ["O", 0.1517, 0.8566, 0.6489], ["Ti", 0.062, 0.3742, 0.7225], ["O", 0.1649, 0.3848, 0.7549], ["O", 0.346, 0.6484, 0.6473], ["N", 0.7137, 0.2061, 0.8106], ["N", 0.6848, 0.2131, 0.9099], ["Ti", 0.1841, 0.554, 0.6693], ["O", 0.7342, 0.9913, 0.6963], ["Ga", 0.6895, 0.5182, 0.6666], ["N", 0.5189, 0.5159, 0.6528], ["O", 0.0596, 0.8885, 0.9254], ["Ti", 0.6527, 0.5074, 0.9376], ["N", 0.4823, 0.9647, 0.7018], ["O", 0.6297, 0.0275, 0.7496], ["O", 0.1778, 0.9528, 0.8273], ["O", 0.0783, 0.6652, 0.9104], ["O", 0.1473, 0.3673, 0.9617], ["O", 0.9743, 0.5183, 0.9603], ["O", 0.3679, 0.9658, 0.9091], ["O", 0.8025, 0.4976, 0.9079], ["Ti", 0.6515, 0.3531, 0.8229], ["O", 0.5978, 0.6024, 0.8049], ["Ga", 0.9137, 0.0452, 0.6855], ["O", 0.9307, 0.9038, 0.7042], ["Ti", 0.6268, 0.317, 0.8834], ["N", 0.3592, 0.1355, 0.9553], ["O", 0.8207, 0.365, 0.86], ["O", 0.9987, 0.4767, 0.7504], ["O", 0.9744, 0.0197, 0.9612], ["O", 0.4686, 0.9211, 0.806], ["Ti", 0.8678, 0.5123, 0.7234], ["Ga", 0.5671, 0.8711, 0.7237], ["Ga", 0.7433, 0.1112, 0.8871], ["O", 0.7122, 0.3806, 0.6466], ["O", 0.3498, 0.6517, 0.9624], ["O", 0.28, 0.3342, 0.8007], ["O", 0.8688, 0.6154, 0.7573], ["O", 0.8204, 0.6485, 0.9579], ["N", 0.5746, 0.9693, 0.8676], ["N", 0.8426, 0.6873, 0.6516], ["Ga", 0.5279, 0.6898, 0.6665], ["O", 0.1714, 0.8071, 0.9628], ["O", 0.8126, 0.1722, 0.6487], ["Ti", 0.5897, 0.1554, 0.7254], ["O", 0.9709, 0.9227, 0.8736], ["Ti", 0.4064, 0.3021, 0.7658], ["Ti", 0.452, 0.6244, 0.9372], ["Ti", 0.8329, 0.3407, 0.9397], ["O", 0.7425, 0.2898, 0.7458], ["O", 0.7711, 0.776, 0.7599], ["O", 0.0161, 0.6562, 0.855], ["O", 0.9876, 0.3913, 0.9076]]}, "structure_after_r2scan": {"lattice_angstrom": [[9.567, 5.524, 0.0], [-9.567, 5.524, 0.0], [0.0, 0.0, 46.071]], "sites_fractional": [["Ga", 0.0034, 0.5055, 0.6073], ["Ga", 0.1662, 0.8397, 0.6092], ["Ga", 0.9996, 0.0051, 0.6119], ["Ga", 0.1667, 0.3388, 0.6093], ["Ga", 0.3386, 0.6697, 0.6074], ["Ga", 0.3344, 0.1712, 0.6102], ["Ga", 0.5075, 0.5071, 0.6093], ["Ga", 0.6665, 0.8413, 0.6088], ["Ga", 0.4944, 0.0007, 0.6077], ["Ga", 0.672, 0.3405, 0.6079], ["Ga", 0.8382, 0.6749, 0.6105], ["Ga", 0.8329, 0.17, 0.6085], ["N", 0.1716, 0.6739, 0.5956], ["N", 0.3311, 0.0053, 0.5949], ["N", 0.1653, 0.1702, 0.5964], ["N", 0.3375, 0.5019, 0.5947], ["N", 0.4994, 0.8375, 0.5938], ["N", 0.5036, 0.3383, 0.5953], ["N", 0.6704, 0.6746, 0.5957], ["N", 0.8354, 0.0049, 0.5957], ["N", 0.6648, 0.169, 0.5952], ["N", 0.8389, 0.509, 0.5943], ["N", 0.0011, 0.841, 0.5955], ["N", 0.0004, 0.3357, 0.5947], ["Ga", 0.1676, 0.6682, 0.5527], ["Ga", 0.3327, 0.0009, 0.5527], ["Ga", 0.1659, 0.1665, 0.5536], ["Ga", 0.334, 0.4997, 0.5526], ["Ga", 0.5001, 0.8338, 0.5521], ["Ga", 0.5001, 0.3338, 0.5529], ["Ga", 0.6674, 0.6676, 0.5531], ["Ga", 0.8343, 0.0005, 0.5531], ["Ga", 0.6664, 0.1669, 0.5527], ["Ga", 0.8342, 0.5018, 0.5524], ["Ga", 0.9997, 0.8345, 0.5532], ["Ga", 0.0003, 0.3332, 0.5525], ["N", 0.0, 0.5, 0.5387], ["N", 0.1667, 0.8333, 0.5387], ["N", 0.0, 0.0, 0.5387], ["N", 0.1667, 0.3333, 0.5387], ["N", 0.3333, 0.6667, 0.5387], ["N", 0.3333, 0.1667, 0.5387], ["N", 0.5, 0.5, 0.5387], ["N", 0.6667, 0.8333, 0.5387], ["N", 0.5, 0.0, 0.5387], ["N", 0.6667, 0.3333, 0.5387], ["N", 0.8333, 0.6667, 0.5387], ["N", 0.8333, 0.1667, 0.5387], ["Ga", 0.0, 0.5, 0.4963], ["Ga", 0.1667, 0.8333, 0.4963], ["Ga", 0.0, 0.0, 0.4963], ["Ga", 0.1667, 0.3333, 0.4963], ["Ga", 0.3333, 0.6667, 0.4963], ["Ga", 0.3333, 0.1667, 0.4963], ["Ga", 0.5, 0.5, 0.4963], ["Ga", 0.6667, 0.8333, 0.4963], ["Ga", 0.5, 0.0, 0.4963], ["Ga", 0.6667, 0.3333, 0.4963], ["Ga", 0.8333, 0.6667, 0.4963], ["Ga", 0.8333, 0.1667, 0.4963], ["N", 0.1667, 0.6667, 0.4824], ["N", 0.3333, 1.0, 0.4824], ["N", 0.1667, 0.1667, 0.4824], ["N", 0.3333, 0.5, 0.4824], ["N", 0.5, 0.8333, 0.4824], ["N", 0.5, 0.3333, 0.4824], ["N", 0.6667, 0.6667, 0.4824], ["N", 0.8333, 1.0, 0.4824], ["N", 0.6667, 0.1667, 0.4824], ["N", 0.8333, 0.5, 0.4824], ["N", 0.0, 0.8333, 0.4824], ["N", 1.0, 0.3333, 0.4824], ["Ga", 0.1667, 0.6667, 0.4399], ["Ga", 0.3333, 1.0, 0.4399], ["Ga", 0.1667, 0.1667, 0.4399], ["Ga", 0.3333, 0.5, 0.4399], ["Ga", 0.5, 0.8333, 0.4399], ["Ga", 0.5, 0.3333, 0.4399], ["Ga", 0.6667, 0.6667, 0.4399], ["Ga", 0.8333, 1.0, 0.4399], ["Ga", 0.6667, 0.1667, 0.4399], ["Ga", 0.8333, 0.5, 0.4399], ["Ga", 0.0, 0.8333, 0.4399], ["Ga", 1.0, 0.3333, 0.4399], ["N", 0.0, 0.5, 0.426], ["N", 0.1667, 0.8333, 0.426], ["N", 0.0, 0.0, 0.426], ["N", 0.1667, 0.3333, 0.426], ["N", 0.3333, 0.6667, 0.426], ["N", 0.3333, 0.1667, 0.426], ["N", 0.5, 0.5, 0.426], ["N", 0.6667, 0.8333, 0.426], ["N", 0.5, 0.0, 0.426], ["N", 0.6667, 0.3333, 0.426], ["N", 0.8333, 0.6667, 0.426], ["N", 0.8333, 0.1667, 0.426], ["Ga", 0.0, 0.5, 0.3835], ["Ga", 0.1667, 0.8333, 0.3835], ["Ga", 0.0, 0.0, 0.3835], ["Ga", 0.1667, 0.3333, 0.3835], ["Ga", 0.3333, 0.6667, 0.3835], ["Ga", 0.3333, 0.1667, 0.3835], ["Ga", 0.5, 0.5, 0.3835], ["Ga", 0.6667, 0.8333, 0.3835], ["Ga", 0.5, 0.0, 0.3835], ["Ga", 0.6667, 0.3333, 0.3835], ["Ga", 0.8333, 0.6667, 0.3835], ["Ga", 0.8333, 0.1667, 0.3835], ["N", 0.1667, 0.6667, 0.3696], ["N", 0.3333, 1.0, 0.3696], ["N", 0.1667, 0.1667, 0.3696], ["N", 0.3333, 0.5, 0.3696], ["N", 0.5, 0.8333, 0.3696], ["N", 0.5, 0.3333, 0.3696], ["N", 0.6667, 0.6667, 0.3696], ["N", 0.8333, 1.0, 0.3696], ["N", 0.6667, 0.1667, 0.3696], ["N", 0.8333, 0.5, 0.3696], ["N", 0.0, 0.8333, 0.3696], ["N", 1.0, 0.3333, 0.3696], ["H", 0.3333, 1.0, 0.3475], ["H", 0.1667, 0.1667, 0.3475], ["H", 0.3333, 0.5, 0.3475], ["H", 0.5, 0.8333, 0.3475], ["H", 0.6667, 0.6667, 0.3475], ["H", 0.6667, 0.1667, 0.3475], ["H", 0.8333, 0.5, 0.3475], ["H", 0.0, 0.8333, 0.3475], ["H", 1.0, 0.3333, 0.3475], ["Ga", 0.9977, 0.4971, 0.001], ["Ga", 0.1673, 0.8272, 0.0026], ["Ga", 0.9965, 0.9988, 0.9992], ["Ga", 0.1643, 0.3323, 0.0002], ["Ga", 0.3329, 0.6602, 0.0012], ["Ga", 0.3366, 0.1569, 0.9972], ["Ga", 0.4922, 0.4875, 0.9987], ["Ga", 0.6619, 0.822, 1.0], ["Ga", 0.5074, 0.9941, 0.9995], ["Ga", 0.6674, 0.3337, 0.9993], ["Ga", 0.8289, 0.6611, 0.0], ["Ga", 0.8329, 0.1672, 0.0005], ["N", 0.1661, 0.6601, 0.0147], ["N", 0.3373, 0.9936, 0.0133], ["N", 0.1695, 0.1635, 0.0119], ["N", 0.3324, 0.4938, 0.0147], ["N", 0.4995, 0.8281, 0.0145], ["N", 0.4964, 0.3245, 0.0136], ["N", 0.6617, 0.6562, 0.0137], ["N", 0.8281, 0.996, 0.0132], ["N", 0.6658, 0.1656, 0.0141], ["N", 0.8324, 0.4988, 0.0148], ["N", 0.9978, 0.8308, 0.013], ["N", 0.9986, 0.3317, 0.0148], ["Ga", 0.1667, 0.6652, 0.0568], ["Ga", 0.3351, 0.0005, 0.056], ["Ga", 0.168, 0.1667, 0.0552], ["Ga", 0.3337, 0.499, 0.0565], ["Ga", 0.5001, 0.8332, 0.0564], ["Ga", 0.4995, 0.3322, 0.0557], ["Ga", 0.6656, 0.6647, 0.0561], ["Ga", 0.8323, 0.9996, 0.0559], ["Ga", 0.6665, 0.167, 0.0561], ["Ga", 0.8327, 0.4997, 0.0566], ["Ga", 0.9989, 0.8329, 0.056], ["Ga", 1.0, 0.3333, 0.0567], ["N", 0.0, 0.5, 0.0703], ["N", 0.1667, 0.8333, 0.0703], ["N", 0.0, 0.0, 0.0703], ["N", 0.1667, 0.3333, 0.0703], ["N", 0.3333, 0.6667, 0.0703], ["N", 0.3333, 0.1667, 0.0703], ["N", 0.5, 0.5, 0.0703], ["N", 0.6667, 0.8333, 0.0703], ["N", 0.5, 0.0, 0.0703], ["N", 0.6667, 0.3333, 0.0703], ["N", 0.8333, 0.6667, 0.0703], ["N", 0.8333, 0.1667, 0.0703], ["Ga", 0.0, 0.5, 0.1127], ["Ga", 0.1667, 0.8333, 0.1127], ["Ga", 0.0, 0.0, 0.1127], ["Ga", 0.1667, 0.3333, 0.1127], ["Ga", 0.3333, 0.6667, 0.1127], ["Ga", 0.3333, 0.1667, 0.1127], ["Ga", 0.5, 0.5, 0.1127], ["Ga", 0.6667, 0.8333, 0.1127], ["Ga", 0.5, 0.0, 0.1127], ["Ga", 0.6667, 0.3333, 0.1127], ["Ga", 0.8333, 0.6667, 0.1127], ["Ga", 0.8333, 0.1667, 0.1127], ["N", 0.1667, 0.6667, 0.1266], ["N", 0.3333, 1.0, 0.1266], ["N", 0.1667, 0.1667, 0.1266], ["N", 0.3333, 0.5, 0.1266], ["N", 0.5, 0.8333, 0.1266], ["N", 0.5, 0.3333, 0.1266], ["N", 0.6667, 0.6667, 0.1266], ["N", 0.8333, 1.0, 0.1266], ["N", 0.6667, 0.1667, 0.1266], ["N", 0.8333, 0.5, 0.1266], ["N", 0.0, 0.8333, 0.1266], ["N", 1.0, 0.3333, 0.1266], ["Ga", 0.1667, 0.6667, 0.1691], ["Ga", 0.3333, 1.0, 0.1691], ["Ga", 0.1667, 0.1667, 0.1691], ["Ga", 0.3333, 0.5, 0.1691], ["Ga", 0.5, 0.8333, 0.1691], ["Ga", 0.5, 0.3333, 0.1691], ["Ga", 0.6667, 0.6667, 0.1691], ["Ga", 0.8333, 1.0, 0.1691], ["Ga", 0.6667, 0.1667, 0.1691], ["Ga", 0.8333, 0.5, 0.1691], ["Ga", 0.0, 0.8333, 0.1691], ["Ga", 1.0, 0.3333, 0.1691], ["N", 0.0, 0.5, 0.183], ["N", 0.1667, 0.8333, 0.183], ["N", 0.0, 0.0, 0.183], ["N", 0.1667, 0.3333, 0.183], ["N", 0.3333, 0.6667, 0.183], ["N", 0.3333, 0.1667, 0.183], ["N", 0.5, 0.5, 0.183], ["N", 0.6667, 0.8333, 0.183], ["N", 0.5, 0.0, 0.183], ["N", 0.6667, 0.3333, 0.183], ["N", 0.8333, 0.6667, 0.183], ["N", 0.8333, 0.1667, 0.183], ["Ga", 0.0, 0.5, 0.2255], ["Ga", 0.1667, 0.8333, 0.2255], ["Ga", 0.0, 0.0, 0.2255], ["Ga", 0.1667, 0.3333, 0.2255], ["Ga", 0.3333, 0.6667, 0.2255], ["Ga", 0.3333, 0.1667, 0.2255], ["Ga", 0.5, 0.5, 0.2255], ["Ga", 0.6667, 0.8333, 0.2255], ["Ga", 0.5, 0.0, 0.2255], ["Ga", 0.6667, 0.3333, 0.2255], ["Ga", 0.8333, 0.6667, 0.2255], ["Ga", 0.8333, 0.1667, 0.2255], ["N", 0.1667, 0.6667, 0.2394], ["N", 0.3333, 1.0, 0.2394], ["N", 0.1667, 0.1667, 0.2394], ["N", 0.3333, 0.5, 0.2394], ["N", 0.5, 0.8333, 0.2394], ["N", 0.5, 0.3333, 0.2394], ["N", 0.6667, 0.6667, 0.2394], ["N", 0.8333, 1.0, 0.2394], ["N", 0.6667, 0.1667, 0.2394], ["N", 0.8333, 0.5, 0.2394], ["N", 0.0, 0.8333, 0.2394], ["N", 1.0, 0.3333, 0.2394], ["H", 0.3333, 1.0, 0.2615], ["H", 0.1667, 0.1667, 0.2615], ["H", 0.3333, 0.5, 0.2615], ["H", 0.5, 0.8333, 0.2615], ["H", 0.6667, 0.6667, 0.2615], ["H", 0.6667, 0.1667, 0.2615], ["H", 0.8333, 0.5, 0.2615], ["H", 0.0, 0.8333, 0.2615], ["H", 1.0, 0.3333, 0.2615], ["O", 0.9604, 0.4301, 0.6981], ["O", 0.0112, 0.2075, 0.7072], ["O", 0.5532, 0.0053, 0.959], ["O", 0.2246, 0.7144, 0.687], ["O", 0.0203, 0.4885, 0.6469], ["O", 0.3084, 0.497, 0.9123], ["Ti", 0.7886, 0.6687, 0.7901], ["O", 0.9337, 0.1706, 0.7841], ["O", 0.6576, 0.4657, 0.857], ["Ga", 0.2597, 0.0247, 0.7395], ["Ga", 0.5944, 0.5881, 0.869], ["O", 0.9649, 0.6923, 0.7055], ["Ga", 0.0297, 0.8503, 0.8489], ["O", 0.2751, 0.7029, 0.8619], ["O", 0.0773, 0.8936, 0.7579], ["N", 0.5511, 0.7025, 0.7061], ["Ti", 0.0024, 0.018, 0.9223], ["O", 0.5244, 0.3284, 0.7994], ["O", 0.3527, 0.621, 0.8035], ["O", 0.8423, 0.2108, 0.9612], ["Ga", 0.4181, 0.5798, 0.7319], ["N", 0.1621, 0.1994, 0.9176], ["O", 0.6101, 0.6008, 0.9093], ["Ga", 0.1424, 0.871, 0.7947], ["N", 0.4497, 0.4638, 0.7554], ["O", 0.2314, 0.9678, 0.7017], ["N", 0.0475, 0.4497, 0.8174], ["O", 0.4537, 0.1865, 0.7373], ["N", 0.4799, 0.4641, 0.9568], ["Ti", 0.2164, 0.6168, 0.8271], ["N", 0.862, 0.1268, 0.8552], ["Ti", 0.4291, 0.5067, 0.81], ["O", 0.496, 0.7879, 0.914], ["O", 0.3387, 0.193, 0.6498], ["O", 0.3162, 0.9411, 0.7679], ["Ti", 0.9519, 0.536, 0.8845], ["O", 0.4207, 0.7394, 0.7502], ["Ti", 0.3193, 0.9018, 0.6794], ["O", 0.4283, 0.505, 0.8481], ["O", 0.6838, 0.2047, 0.6894], ["O", 0.6374, 0.8563, 0.6478], ["Ti", 0.4083, 0.8421, 0.887], ["O", 0.5073, 0.3256, 0.9092], ["Ga", 0.7659, 0.1633, 0.7743], ["Ga", 0.3428, 0.3507, 0.6589], ["O", 0.1894, 0.3648, 0.65], ["O", 0.9851, 0.9904, 0.6527], ["N", 0.8017, 0.9939, 0.9106], ["Ga", 0.5446, 0.1596, 0.9418], ["O", 0.2375, 0.4883, 0.7042], ["Ti", 0.3636, 0.8105, 0.7798], ["N", 0.1605, 0.7037, 0.7971], ["Ga", 0.8415, 0.3388, 0.6661], ["O", 0.5484, 0.2012, 0.8523], ["Ti", 0.1225, 0.2327, 0.7778], ["Ti", 0.6314, 0.0258, 0.6715], ["O", 0.9355, 0.794, 0.8112], ["Ga", 0.3501, 0.281, 0.9341], ["Ti", 0.9221, 0.7954, 0.7364], ["Ti", 0.004, 0.6822, 0.9409], ["O", 0.6368, 0.7853, 0.9608], ["O", 0.7175, 0.4643, 0.7037], ["Ga", 0.2434, 0.956, 0.9354], ["O", 0.2168, 0.1595, 0.7557], ["Ga", 0.6482, 0.923, 0.9375], ["O", 0.6989, 0.7676, 0.8569], ["Ti", 0.1373, 0.3588, 0.9237], ["O", 0.4668, 0.982, 0.6476], ["Ga", 0.571, 0.0511, 0.8338], ["Ti", 0.8107, 0.9377, 0.8703], ["Ti", 0.8851, 0.276, 0.8344], ["Ti", 0.9939, 0.8197, 0.6716], ["Ti", 0.9909, 0.5327, 0.7879], ["N", 0.6726, 0.345, 0.958], ["O", 0.8181, 0.5047, 0.8047], ["O", 0.1542, 0.8531, 0.6493], ["Ti", 0.0675, 0.3732, 0.7233], ["O", 0.1641, 0.3776, 0.7561], ["O", 0.3483, 0.6488, 0.6479], ["N", 0.7145, 0.2057, 0.8111], ["N", 0.6844, 0.2142, 0.9105], ["Ti", 0.1857, 0.5518, 0.6701], ["O", 0.7409, 0.9888, 0.6968], ["Ga", 0.6904, 0.5158, 0.6671], ["N", 0.5201, 0.5135, 0.653], ["O", 0.058, 0.8803, 0.9231], ["Ti", 0.6553, 0.5066, 0.938], ["N", 0.49, 0.9624, 0.7021], ["O", 0.6324, 0.0233, 0.7504], ["O", 0.1916, 0.9582, 0.8293], ["O", 0.0871, 0.6534, 0.9112], ["O", 0.1473, 0.3615, 0.9618], ["O", 0.973, 0.516, 0.9611], ["O", 0.3598, 0.9526, 0.908], ["O", 0.8108, 0.5038, 0.9099], ["Ti", 0.6614, 0.3601, 0.8233], ["O", 0.6218, 0.6101, 0.8057], ["Ga", 0.921, 0.0446, 0.686], ["O", 0.9437, 0.9063, 0.7042], ["Ti", 0.6271, 0.3148, 0.8836], ["N", 0.3576, 0.1306, 0.955], ["O", 0.8281, 0.369, 0.8601], ["O", 0.0078, 0.4811, 0.7506], ["O", 0.9771, 0.0101, 0.9602], ["O", 0.4727, 0.908, 0.8085], ["Ti", 0.8761, 0.5141, 0.7234], ["Ga", 0.5754, 0.8684, 0.7237], ["Ga", 0.7398, 0.1106, 0.8881], ["O", 0.7132, 0.378, 0.647], ["O", 0.3488, 0.6471, 0.9623], ["O", 0.278, 0.3187, 0.8009], ["O", 0.8747, 0.6151, 0.757], ["O", 0.8191, 0.647, 0.9584], ["N", 0.573, 0.9645, 0.8683], ["N", 0.8431, 0.6844, 0.6519], ["Ga", 0.5299, 0.6873, 0.667], ["O", 0.1638, 0.8042, 0.9625], ["O", 0.8152, 0.1716, 0.6487], ["Ti", 0.5985, 0.1549, 0.7256], ["O", 0.977, 0.9449, 0.8743], ["Ti", 0.4108, 0.2987, 0.7664], ["Ti", 0.4489, 0.6187, 0.9366], ["Ti", 0.8405, 0.3407, 0.9396], ["O", 0.7506, 0.2855, 0.7464], ["O", 0.7873, 0.783, 0.7598], ["O", 0.9811, 0.6728, 0.8609], ["O", 0.9828, 0.3768, 0.9095]]}, "definitions": "The barrier for holes is the channel's valence edge less the insulator's, and that for electrons is the insulator's conduction edge less the channel's. By our own rule, the glass's valence edge passes over one filled level for every 20 anions, which in oxides usually puts it 0.2 to 0.7 eV under the highest, and with nitrogen can put it further. Its conduction edge passes over up to as many empty levels that are spread over fewer than ten atoms.", "run_times": ["r²SCAN and HSE06 on the channel's crystal (4 atoms): 11 s on 16 vCPUs (Intel Xeon).", "melt, quench and vibrations of the glass with PET-MAD, 6 runs (113 atoms): 3,117 to 3,287 s each on 4 vCPUs (AMD EPYC).", "r²SCAN relaxation of the glass in the DFT code, 6 runs (113 atoms): 217 to 838 s each on 16 vCPUs (AMD EPYC, Intel Xeon).", "levels of the glass in the DFT code, once with HSE06 and twice with dielectric-dependent PBE0, 6 runs (113 atoms): 338 to 875 s each on 16 vCPUs (AMD EPYC, Intel Xeon).", "melt and quench of the insulator on the channel with PET-MAD, 10 runs (295 atoms): 1,272 to 5,015 s each on 16 vCPUs (AMD EPYC).", "r²SCAN relaxation of the stack in the DFT code, 10 runs (385 atoms): 365 to 771 s each on 16 vCPUs (AMD EPYC, Intel Xeon)."]}